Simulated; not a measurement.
{"material": "amorphous SiO₂/largely crystalline HfO₂ with an oxide layer of 75% Ta and 25% Be", "family": "dipole layers between amorphous silica and largely crystalline hafnia", "design": {"dopant": "Ta", "codopant": "Be", "share": 25}, "added_cations_1e14_per_cm2": {"Be": 1.81, "Ta": 5.44}, "method": "Learned potentials made this structure. NEP89 quenched the two films, and PET-MAD relaxed them, and then, with every mass set to 25 u, melted the middle of the stack at 5000 K, held it at 3200 K for 4.5 ps, cooled it to 1400 K in 9 ps and then to 100 K, and relaxed it. r²SCAN at 500 eV (PAW, Γ point, dipole correction) then relaxed it for up to 12 steps, towards 0.12 eV/Å. Atoms tagged 0 stayed where the potentials put them, and those tagged 2 moved as one body. The undoped stacks' and crystalline oxides' values were calculated beforehand in the DFT code, with the same PAW files. A threshold shift is the vacuum step of a blank, which is the same stack with a layer of HfO₂, less this stack's.", "check_against_measurements": "This method missed its check: for six elements, differences between mean shifts were 0.32 V off, where 0.25 was allowed and predicting no change gives 0.44. That supports a large change's direction, and not its size. The other quantities are unchecked. No measured shift was compared for Be.", "limits": "There is no silicon channel, gate metal or fixed charge, and the layer was put at the interface by hand. The potentials have no explicit long-range electrostatics. PET-MAD's energies favour large dipoles more than r²SCAN's do, so it probably exaggerates differences between layers. The slab's free faces can set its gap. The melt's height is fixed by an assumed volume for each oxide, which the added thickness mostly repeats.", "note": "This is one small glass. Its step scatters from glass to glass by 0.6 to 1.2 V, depending on the layer, so only the mean of many is a prediction. A state's shares are as the DFT code divides it among the atoms, and another division would give other shares.", "zero_of_the_shifts": "The blank only adds HfO₂ to HfO₂, which should shift nothing, yet its vacuum step lies 0.26 ± 0.05 V from that of the stack with no layer, for an unknown cause. So the zero of these shifts is unsure by about that much, and those from the blank were mostly more negative than the measured ones. This layer's mean shift is negative from the blank and positive from the stack with no layer, so the calculation doesn't show which way it moves a threshold.", "threshold_shift_of_all_cells_V": {"mean": -0.051, "standard_error": 0.069, "cells": 128, "mean_from_the_stack_with_no_layer": 0.214}, "r2SCAN": {"vacuum_step_hafnia_less_silica_eV": -1.654, "slab_gap_eV": 3.753, "highest_filled_state_shares": {"Si": 0.03, "O": 0.94, "Hf": 0.0, "Ta": 0.01, "Be": 0.01}, "lowest_empty_state_shares": {"Si": 0.0, "O": 0.41, "Hf": 0.45, "Ta": 0.13, "Be": 0.0}, "threshold_shift_V": -0.367, "largest_force_left_eV_per_angstrom": 0.394, "dopants": {"Be": {"effective_coordination_number": 3.43, "oxygen_bond_angstrom": 1.61, "share_of_its_oxygens_on_Si": 0.29, "share_of_its_oxygens_on_Hf": 0.57}, "Ta": {"effective_coordination_number": 4.7, "oxygen_bond_angstrom": 1.912, "share_of_its_oxygens_on_Si": 0.25, "share_of_its_oxygens_on_Hf": 0.71}}, "Si_O_Si_bridges": 42, "oxygens_on_one_Si": 12, "O_O_bonds": 0}, "structure_from_the_learned_potentials": {"cell_angstrom": [10.5, 10.5, 29.0], "elements": "Si O O Si O O Si O O O O O O O O O O O Si Si O Si O O O O Si Si O O Si O O Si Si O Si O Si Si O O O O Si Si O O O O O O O Si Si O O O Si Si Si O O Si O O O Si O O O Si O Hf Hf O Hf O O O Hf O O Hf O O O O O O Hf Hf Hf O O O O Hf O Hf Hf O O Hf Hf O O Hf O Hf Hf O Hf O Hf O Hf O O O O O Hf O O Hf O O O Hf O O O O O O O O O O O Hf O Hf Ta O Be O Be O O Ta O O O Ta O O O Ta O Ta O O Ta O O O O", "tags": "1101100101110010011011110110010001000101000001111001001000110110100010101112221221122122211212112222111212211222211211112211221211212112212211121111111111111111111111111", "positions_angstrom": [[4.112, 2.6, 12.593], [3.427, 6.606, 9.769], [6.627, 9.704, 5.31], [0.245, 0.113, 12.72], [7.966, 7.318, 13.864], [6.718, 4.893, 7.504], [4.509, 2.993, 8.217], [5.905, 2.895, 9.018], [7.6, 8.615, 7.602], [1.56, 10.237, 11.836], [6.489, 6.234, 12.009], [7.572, 10.335, 9.818], [5.556, 5.339, 5.167], [1.045, 4.351, 5.828], [3.584, 10.11, 9.892], [8.348, 3.036, 8.168], [1.243, 9.675, 5.441], [7.377, 4.824, 10.018], [10.363, 5.484, 10.495], [0.204, 8.68, 6.218], [3.794, 1.128, 11.968], [8.553, 0.931, 10.615], [0.034, 3.109, 15.708], [9.382, 8.692, 9.824], [4.457, 6.346, 7.287], [10.32, 9.402, 13.794], [2.311, 7.022, 10.868], [7.862, 9.688, 6.387], [9.864, 2.401, 6.131], [10.405, 3.879, 10.337], [4.021, 10.445, 8.327], [7.293, 3.114, 5.719], [2.915, 6.08, 5.194], [0.489, 2.524, 9.627], [3.371, 5.82, 8.35], [4.822, 3.277, 6.638], [7.117, 3.914, 8.748], [1.456, 8.192, 10.135], [1.555, 5.878, 6.083], [7.525, 6.241, 10.796], [3.652, 4.265, 8.767], [3.831, 10.454, 5.207], [1.917, 5.953, 7.665], [3.85, 1.557, 8.416], [6.113, 4.17, 6.166], [2.68, 0.557, 10.938], [7.139, 7.538, 9.898], [9.351, 0.256, 11.9], [7.664, 2.11, 11.178], [1.891, 1.73, 6.06], [5.171, 9.845, 7.345], [1.804, 1.781, 10.266], [8.015, 0.734, 6.876], [0.844, 2.901, 6.564], [6.852, 0.635, 16.018], [9.223, 9.119, 5.709], [2.683, 10.059, 7.492], [0.941, 3.118, 8.178], [0.171, 8.018, 9.168], [7.873, 8.83, 9.241], [2.395, 0.167, 6.005], [1.259, 5.845, 11.245], [4.834, 6.075, 14.342], [8.362, 2.306, 6.697], [10.338, 6.4, 9.112], [4.749, 7.971, 5.288], [0.517, 7.113, 5.826], [4.431, 6.442, 5.673], [5.254, 0.682, 15.761], [0.293, 8.938, 7.825], [9.806, 1.41, 9.655], [5.069, 9.499, 5.746], [9.887, 7.043, 20.134], [6.041, 2.02, 19.451], [6.746, 5.682, 13.846], [3.768, 9.157, 22.014], [4.886, 7.408, 22.302], [6.25, 0.405, 23.775], [6.283, 5.206, 19.023], [3.767, 5.662, 22.014], [4.883, 0.407, 22.3], [8.444, 9.482, 18.46], [9.929, 4.355, 20.177], [7.549, 9.151, 23.403], [3.768, 2.159, 22.012], [3.8, 6.577, 17.655], [9.018, 5.654, 22.014], [6.295, 2.151, 21.816], [8.693, 0.401, 23.825], [0.692, 6.336, 17.822], [9.352, 7.662, 18.21], [2.3, 9.155, 23.407], [8.179, 5.504, 20.018], [3.444, 3.909, 23.826], [5.49, 3.706, 16.457], [7.706, 3.002, 18.632], [8.693, 3.9, 23.824], [4.883, 3.91, 22.3], [8.698, 7.403, 23.831], [7.546, 2.15, 23.401], [3.61, 9.119, 19.707], [7.475, 7.413, 19.471], [0.452, 8.925, 17.976], [2.298, 2.158, 23.402], [2.085, 7.681, 17.404], [1.002, 3.908, 23.776], [9.02, 9.151, 22.013], [1.062, 5.699, 19.715], [7.551, 0.706, 20.127], [10.137, 7.403, 22.305], [10.133, 3.902, 22.301], [1.049, 9.146, 21.823], [7.548, 5.652, 23.403], [2.442, 0.378, 20.053], [6.801, 9.343, 19.735], [3.45, 7.41, 23.833], [3.017, 2.439, 19.719], [8.047, 4.808, 15.382], [4.518, 2.586, 14.189], [5.424, 8.853, 18.289], [6.296, 9.149, 21.819], [6.256, 7.403, 23.776], [7.189, 4.582, 17.212], [2.394, 2.393, 15.763], [6.252, 3.906, 23.774], [2.298, 5.658, 23.406], [5.056, 0.213, 20.154], [1.045, 2.151, 21.818], [4.815, 3.386, 20.21], [8.776, 1.065, 18.553], [6.296, 5.653, 21.818], [8.718, 5.626, 18.101], [1.046, 5.652, 21.82], [2.278, 4.207, 19.649], [1.687, 2.008, 18.181], [3.444, 0.409, 23.825], [9.017, 2.15, 22.01], [2.275, 7.553, 19.578], [1.006, 7.402, 23.781], [1.002, 0.407, 23.776], [4.338, 2.004, 18.136], [8.817, 3.244, 14.47], [4.922, 7.574, 20.244], [10.134, 0.402, 22.301], [4.316, 2.31, 16.057], [10.313, 3.972, 13.3], [0.91, 2.229, 16.728], [10.269, 0.482, 19.89], [6.769, 3.12, 11.872], [2.785, 9.602, 17.899], [5.253, 3.347, 11.807], [8.848, 8.643, 14.728], [6.462, 6.478, 16.766], [9.466, 7.745, 16.145], [2.078, 5.084, 14.513], [1.307, 3.237, 14.076], [2.957, 7.333, 12.344], [7.404, 3.895, 13.13], [9.08, 6.088, 11.315], [3.074, 6.556, 14.089], [10.334, 0.955, 17.237], [5.487, 6.869, 18.323], [0.583, 1.442, 13.592], [6.912, 0.805, 17.63], [1.14, 0.165, 18.587], [2.615, 3.268, 12.69], [2.522, 7.744, 15.377], [7.744, 1.81, 15.355], [7.509, 9.763, 15.414]]}, "structure_after_r2SCAN": {"cell_angstrom": [10.5, 10.5, 29.0], "elements": "Si O O Si O O Si O O O O O O O O O O O Si Si O Si O O O O Si Si O O Si O O Si Si O Si O Si Si O O O O Si Si O O O O O O O Si Si O O O Si Si Si O O Si O O O Si O O O Si O Hf Hf O Hf O O O Hf O O Hf O O O O O O Hf Hf Hf O O O O Hf O Hf Hf O O Hf Hf O O Hf O Hf Hf O Hf O Hf O Hf O O O O O Hf O O Hf O O O Hf O O O O O O O O O O O Hf O Hf Ta O Be O Be O O Ta O O O Ta O O O Ta O Ta O O Ta O O O O", "tags": "1101100101110010011011110110010001000101000001111001001000110110100010101112221221122122211212112222111212211222211211112211221211212112212211121111111111111111111111111", "positions_angstrom": [[4.286, 2.599, 12.539], [3.453, 6.654, 9.73], [6.627, 9.704, 5.31], [0.24, 0.276, 12.724], [8.142, 7.272, 13.866], [6.718, 4.893, 7.504], [4.509, 2.993, 8.217], [5.905, 2.9, 9.012], [7.6, 8.615, 7.602], [1.6, 10.398, 11.906], [6.624, 6.149, 12.098], [7.593, 10.338, 9.79], [5.556, 5.339, 5.167], [1.045, 4.351, 5.828], [3.577, 10.117, 9.891], [8.348, 3.036, 8.168], [1.243, 9.675, 5.441], [7.418, 4.838, 10.001], [10.427, 5.498, 10.503], [0.204, 8.68, 6.218], [3.916, 1.148, 11.901], [8.592, 0.934, 10.557], [0.359, 3.209, 15.683], [9.387, 8.689, 9.828], [4.457, 6.346, 7.287], [10.399, 9.536, 13.773], [2.358, 7.081, 10.837], [7.862, 9.688, 6.387], [9.864, 2.401, 6.131], [10.455, 3.889, 10.357], [4.021, 10.445, 8.327], [7.293, 3.114, 5.719], [2.915, 6.08, 5.194], [0.523, 2.539, 9.628], [3.371, 5.82, 8.35], [4.822, 3.277, 6.638], [7.117, 3.914, 8.748], [1.46, 8.247, 10.15], [1.555, 5.878, 6.083], [7.582, 6.227, 10.825], [3.652, 4.265, 8.767], [3.831, 10.454, 5.207], [1.917, 5.953, 7.665], [3.85, 1.557, 8.416], [6.113, 4.17, 6.166], [2.728, 0.618, 10.937], [7.158, 7.542, 9.956], [9.363, 0.273, 11.859], [7.736, 2.145, 11.088], [1.891, 1.73, 6.06], [5.171, 9.845, 7.345], [1.857, 1.845, 10.273], [8.015, 0.734, 6.876], [0.844, 2.901, 6.564], [7.152, 0.627, 16.079], [9.223, 9.119, 5.709], [2.683, 10.059, 7.492], [0.941, 3.118, 8.178], [0.183, 8.032, 9.174], [7.879, 8.818, 9.243], [2.395, 0.167, 6.005], [1.336, 5.882, 11.227], [5.037, 6.096, 14.313], [8.362, 2.306, 6.697], [10.382, 6.412, 9.12], [4.749, 7.971, 5.288], [0.517, 7.113, 5.826], [4.431, 6.442, 5.673], [5.578, 0.796, 15.795], [0.293, 8.938, 7.825], [9.864, 1.4, 9.617], [5.069, 9.499, 5.746], [10.406, 7.181, 19.994], [6.578, 2.128, 19.362], [6.969, 5.606, 13.938], [4.332, 9.299, 21.867], [5.449, 7.55, 22.156], [6.814, 0.547, 23.628], [6.817, 5.341, 18.884], [4.33, 5.804, 21.868], [5.447, 0.549, 22.153], [8.984, 9.611, 18.257], [10.447, 4.505, 20.032], [8.112, 9.293, 23.257], [4.332, 2.301, 21.866], [4.296, 6.706, 17.516], [9.582, 5.796, 21.868], [6.858, 2.293, 21.67], [9.256, 0.543, 23.679], [1.212, 6.482, 17.685], [9.894, 7.781, 18.049], [2.864, 9.297, 23.261], [8.699, 5.697, 19.899], [4.008, 4.051, 23.68], [5.949, 3.867, 16.206], [8.191, 3.04, 18.405], [9.256, 4.042, 23.678], [5.446, 4.052, 22.154], [9.261, 7.545, 23.685], [8.109, 2.292, 23.254], [4.136, 9.23, 19.58], [8.004, 7.571, 19.286], [0.971, 9.061, 17.831], [2.861, 2.3, 23.256], [2.593, 7.845, 17.269], [1.565, 4.05, 23.63], [9.583, 9.293, 21.867], [1.59, 5.837, 19.569], [8.133, 0.827, 20.02], [10.7, 7.545, 22.159], [10.696, 4.044, 22.154], [1.612, 9.288, 21.677], [8.112, 5.794, 23.257], [2.983, 0.514, 19.931], [7.327, 9.51, 19.519], [4.013, 7.552, 23.687], [3.54, 2.595, 19.611], [8.484, 4.722, 15.244], [4.844, 2.514, 14.074], [5.923, 8.935, 18.106], [6.86, 9.291, 21.673], [6.82, 7.545, 23.63], [7.727, 4.646, 17.086], [2.771, 2.634, 15.694], [6.815, 4.048, 23.628], [2.861, 5.8, 23.26], [5.599, 0.341, 20.013], [1.608, 2.293, 21.672], [5.36, 3.536, 20.088], [9.292, 1.146, 18.377], [6.859, 5.795, 21.672], [9.225, 5.72, 17.966], [1.609, 5.794, 21.674], [2.821, 4.367, 19.517], [2.174, 2.166, 18.106], [4.007, 0.551, 23.678], [9.581, 2.292, 21.864], [2.792, 7.691, 19.46], [1.57, 7.544, 23.635], [1.566, 0.549, 23.629], [4.838, 2.207, 18.027], [9.1, 3.099, 14.264], [5.46, 7.707, 20.094], [10.697, 0.544, 22.155], [4.71, 2.483, 15.962], [10.518, 4.217, 13.289], [1.36, 2.373, 16.647], [10.782, 0.611, 19.743], [6.876, 3.134, 11.835], [3.322, 9.735, 17.781], [5.373, 3.385, 11.717], [9.011, 8.636, 14.686], [6.928, 6.523, 16.553], [9.841, 7.775, 16.022], [2.255, 5.294, 14.442], [1.507, 3.524, 14.101], [3.09, 7.43, 12.252], [7.546, 3.783, 13.146], [9.144, 6.09, 11.318], [3.343, 6.706, 13.995], [10.882, 1.056, 17.111], [6.004, 6.977, 18.137], [0.373, 1.693, 13.542], [7.265, 0.756, 17.707], [1.683, 0.305, 18.472], [2.807, 3.275, 12.736], [2.891, 7.954, 15.253], [8.148, 1.759, 15.48], [7.687, 9.719, 15.459]]}, "run_times": ["melt and quench of 2 cells with the learned potential PET-MAD, 64 runs (169 atoms): 2,091 to 5,476 s each on 4 vCPUs (AMD EPYC, Intel Xeon).", "r²SCAN relaxation, 128 runs (169 atoms): 141 to 1,250 s each on 16 vCPUs (AMD EPYC, Intel Xeon).", "HSE06 single point, 4 runs (169 atoms): 439 to 1,078 s each on 16 vCPUs (AMD EPYC, Intel Xeon)."]}